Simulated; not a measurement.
{"formula": "Nb2TeS3", "space_group": "Pm", "property": "a calculation that gave no result", "of": {"calculation": "a fit to the energies of spin orders", "settings": {"transition": "Néel"}}, "method": {"name": "a fit to the energies of spin orders, for the crystal as relaxed in r²SCAN+rVV10", "program": "The DFT code for the ground state"}, "notes": ["The remaining notes are on the crystal's structure and ground state.", "r²SCAN+rVV10 can choose the wrong magnetic order, or give one to a crystal that really has none."], "caution": "The crystal's structure or ground state is in some doubt; see the notes after the results.", "structure": {"cell": {"a": 5.907, "b": 3.423, "c": 7.627, "beta": 121.75}, "sites": [["Nb", "1a", 0, 0, 0], ["Nb", "1b", 0.4835, 0.5, 0.9963], ["Te", "1a", 0.8639, 0, 0.3011], ["S", "1a", 0.5072, 0, 0.7743], ["S", "1b", -0.0066, 0.5, 0.7609], ["S", "1b", 0.3212, 0.5, 0.2385]], "relaxed_in": "r²SCAN+rVV10", "starting_structure": "a calculated one from the Open Quantum Materials Database"}, "ground_state": {"method": "r²SCAN+rVV10", "program": "dft", "energy_above_hull_meV_per_atom": 90, "magnetic_order": "antiferromagnetic"}, "notes_on_the_results": {"notes": ["Like atoms have unlike moments in this crystal, so its orders don't differ by their spins' directions alone.", "The remaining notes are on the crystal's structure and ground state.", "The crystal's relaxation moved far from the starting structure.", "In its magnetic order, a distortion shifts atoms by up to 0.01 Å, which is averaged out in the structure that is given.", "Calculated moments can open a gap as narrow as this crystal's in one that is really a metal, as r²SCAN's do in TaSe₂, though a real gap may also be wider."]}}